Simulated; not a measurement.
{"formula": "La3As2Te", "space_group": "Immm", "property": "optical response and colour of a metal", "method": {"name": "r²SCAN+rVV10", "program": "dft", "known_error": "In our tests on 21 metals, its reflectance near 633 nm missed the measured one by 4 percentage points in the median, but by 19 to 28 in copper, TiN and AuAl₂, and in an earlier test by 38 in VN."}, "notes": ["The spectrum is that of independent particles, without local fields or spin–orbit coupling. The free electrons' damping isn't calculated, but taken as 0.1 eV. The transitions between bands are smeared by 0.1 eV, and their lifetimes, which would smooth peaks and dips, are left out.", "A reflectance is a flat surface's at normal incidence, and the colour is that of its mirror reflection in daylight. They and ε are means over polarisations. The film is free-standing and has that mean ε, and the sunlight is AM1.5G. The sphere is far smaller than the wavelength, and a value for a range is a mean over photon energy.", "r²SCAN+rVV10 misplaces the f levels of La, so the transitions from or to them are unreliable.", "The lowest plasmon is taken as the first energy at which ε₁ rises through zero with an ε₂ under 2, or under 5 if that zero is sharp. The strongest peak of energy loss can lie far higher."], "values": {"unscreened_plasma_energy_of_free_electrons_eV": 3.58, "polarisation_of_plasmon_and_onset": "none, as they are those of the mean ε", "lowest_plasmon_eV": 1.14, "interband_onset_eV": null, "width_of_clear_window_above_plasmon_eV": 0.57, "reflectance_percent": {"450 nm": 30, "550 nm": 32, "633 nm": 31, "650 nm": 30}, "permittivity_at_633_nm": {"ε1": 11, "ε2": 4.6}, "interband_ε2": {"0.5 eV": 0.72, "0.75 eV": 0.35, "1 eV": 0.21, "1.25 eV": 0.15, "1.5 eV": 0.12, "2 eV": 5.0, "3 eV": 7.9, "5 eV": 9.0}, "colour_CIELAB": {"L*": 63, "a*": 0, "b*": 1, "C*": 1}, "sunlight_absorbed_by_an_opaque_piece_percent": 65, "daylight_through_a_10_nm_film_percent": 49, "width_of_hyperbolic_range_eV": 0.0, "absorption_of_a_small_sphere_in_water_um2_per_um3": {"400 to 700 nm": 8.6, "700 to 1350 nm": 11}, "mean_interband_ε2_from_800_to_2500_nm": 0.27}, "structure": {"cell": {"a": 4.405, "b": 6.282, "c": 13.349}, "sites": [["La", "2a", 0, 0, 0], ["La", "4i", 0, 0, 0.3198], ["As", "4j", 0.5, 0, 0.1636], ["Te", "2d", 0.5, 0, 0.5]], "relaxed_in": "r²SCAN+rVV10", "starting_structure": "a guess, made by putting other elements into a known structure and scaling its cell"}, "ground_state": {"method": "r²SCAN+rVV10", "program": "dft", "energy_above_hull_meV_per_atom": 20, "magnetic_order": "none"}, "notes_on_the_results": {"notes": ["With the transitions between bands, the lowest plasmon lies at 1.14 eV, where the mean ε₁ rises through zero and ε₂, with the free electrons' part, is 1.0. By axis, the lowest plasmons are: 1.15 eV along a, 1.14 eV along b and 1.13 eV along c.", "Up to 8 eV, the mean ε₂ of the transitions between bands has local peaks of 10 at 4.1 eV and 10 at 6.0 eV. It is already over 1 at 0.3 eV, the lowest energy that is looked at, so no onset is given. But it falls under 1 higher up. Counting only energies below 5 eV, it stays there longest from 0.43 eV, and that stretch ends at 1.71 eV. It stays under 1 from the plasmon up to 1.71 eV, which is a clear window of 0.57 eV.", "Between 0.5 and 5 eV, a small sphere of it in water absorbs with its most prominent peak at 1.00 eV, where its cross-section for each volume is 70 μm² per μm³ and ε is −3.4 + 1.4i for the polarisation that absorbs most. The sphere's plasmon needs ε₁ near −3.5 and a small ε₂.", "From 5.93 eV to 6.06 eV, ε₁ is negative for one polarisation and positive for another. But to count as hyperbolic it has to be larger in size than ε₂ in both, and no such range is 0.05 eV wide. Within that stretch it comes nearest at 6.01 eV, where ε is 0.64 + 11i along a, −0.64 + 9.7i along b and −0.30 + 9.5i along c.", "The remaining notes are on the crystal's structure and ground state.", "The crystal lies 20 meV per atom above another structure of this formula, one from OQMD in space group P-3m1."]}, "run_times": {"this_property": ["r²SCAN+rVV10 single point with independent-particle optics (6 atoms, 320 k-points, 160-point k-mesh for the optics, 129 bands, k·p interpolation between the k-points): 2.1 min on 4 vCPUs (Intel Xeon)."]}}